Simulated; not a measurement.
{"formula": "La2Pd5Cu2Ag", "space_group": "P4/mbm", "property": "optical response and colour of a metal", "method": {"name": "r²SCAN", "program": "dft", "known_error": "In our tests on 21 metals, its reflectance near 633 nm missed the measured one by 4 percentage points in the median, but by 19 to 28 in copper, TiN and AuAl₂, and in an earlier test by 38 in VN."}, "notes": ["The spectrum is that of independent particles, without local fields or spin–orbit coupling. The free electrons' damping isn't calculated, but taken as 0.1 eV. The transitions between bands are smeared by 0.1 eV, and their lifetimes, which would smooth peaks and dips, are left out.", "A reflectance is a flat surface's at normal incidence, and the colour is that of its mirror reflection in daylight. They and ε are means over polarisations. The film is free-standing and has that mean ε, and the sunlight is AM1.5G. The sphere is far smaller than the wavelength, and a value for a range is a mean over photon energy.", "r²SCAN puts the filled d bands of Cu too high, so any transitions from them begin too low, in a true metal by some tenths of an eV. r²SCAN misplaces the f levels of La, so the transitions from or to them are unreliable.", "The lowest plasmon is taken as the first energy at which ε₁ rises through zero with an ε₂ under 2, or under 5 if that zero is sharp. The strongest peak of energy loss can lie far higher. Over 8 eV ε₁ often grazes zero, so the plasmon can be many eV wide, and another zero could have counted. Its energy hasn't been tested against measurement."], "structure": {"cell": {"a": 9.499, "c": 3.969}, "sites": [["La", "4g", 0.1812, 0.6812, 0], ["Pd", "2c", 0, 0.5, 0.5], ["Pd", "8j", 0.0652, 0.2082, 0.5], ["Cu", "4g", 0.3834, 0.8834, 0], ["Ag", "2a", 0, 0, 0]], "relaxed_in": "r²SCAN", "starting_structure": "a calculated one from the Alexandria database"}, "values": {"unscreened_plasma_energy_of_free_electrons_eV": 2.6, "least_unscreened_plasma_energy_over_polarisations_eV": 2.25, "polarisation_of_plasmon_and_onset": "along c", "lowest_plasmon_eV": 8.46, "interband_onset_eV": null, "reflectance_percent": {"450 nm": 49, "550 nm": 56, "633 nm": 56, "650 nm": 55}, "permittivity_at_633_nm": {"ε1": 3.2, "ε2": 27}, "interband_ε2": {"0.5 eV": 66, "0.75 eV": 47, "1 eV": 27, "1.25 eV": 22, "1.5 eV": 19, "2 eV": 27, "3 eV": 15, "5 eV": 8.7}, "colour_CIELAB": {"L*": 79, "a*": -1, "b*": 6, "C*": 6}, "sunlight_absorbed_by_an_opaque_piece_percent": 45, "daylight_through_a_10_nm_film_percent": 21, "width_of_hyperbolic_range_eV": 0.0, "absorption_of_a_small_sphere_in_water_um2_per_um3": {"400 to 700 nm": 14, "700 to 1350 nm": 5.3}, "mean_interband_ε2_from_800_to_2500_nm": 33}, "ground_state": {"method": "r²SCAN", "program": "dft", "energy_above_hull_meV_per_atom": 41, "magnetic_order": "none"}, "notes_on_the_results": {"notes": ["The free electrons' plasma energy is 2.60 eV (2.2 across c and 3.2 along c). The plasmon is given for light polarised along c, where the crystal conducts best. That polarisation's ε₁ first rises through zero at 0.96 eV, but with an ε₂ of 24 that is too damped to count as a plasmon. The lowest zero that is sharp, or has little loss, is the plasmon at 8.46 eV.", "Up to 8 eV, the mean ε₂ of the transitions between bands has a local peak of 27 at 1.9 eV. For light polarised along c, the ε₂ of the transitions between bands is already over 1 at 0.3 eV, the lowest energy that is looked at, so no onset is given. A clear window, in which it stays under 1 just above the plasmon, is looked for only where the plasmon lies under 5 eV.", "At 633 nm, by axis, ε is 5.5 + 22i across c and −1.4 + 37i along c. Depending on the polarisation, it reflects 52% across c and 64% along c, a contrast of 12 points.", "The absorption of a small sphere of it in water has no strong, clear peak between 0.5 and 5 eV, but rises to 62 μm² per μm³ by 5 eV. The sphere's plasmon needs ε₁ near −3.5 and a small ε₂.", "From 1.94 eV to 3.07 eV, ε₁ is negative for one polarisation and positive for another, and that is the widest of several such stretches. But to count as hyperbolic it has to be larger in size than ε₂ in both, and no such range is 0.05 eV wide. Within that stretch it comes nearest at 2.76 eV, where ε is 3.3 + 15i across c and −5.3 + 14i along c."]}, "run_times": {"this_property": ["r²SCAN single point with independent-particle optics (20 atoms, 192 k-points, 96-point k-mesh for the optics, 375 bands, k·p interpolation between the k-points): 8.3 min on 4 vCPUs (Intel Xeon)."]}}